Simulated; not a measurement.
{"formula": "EuBi2S4", "space_group": "Pnma", "property": "lattice thermal conductivity", "of": {"temperature_K": 600}, "method": {"name": "the phonons' Boltzmann equation with three-phonon, four-phonon and isotope scattering but none by electrons or spins, and wave-like tunnelling between branches, on forces from r²SCAN", "program": "The DFT code, phono3py 4.13 and FourPhonon 1.3, with our own scripts for the force constants", "known_error": "In our tests near 300 K, some in PBEsol, crystals that were too anharmonic for this method or had imaginary modes came out at 0.3 to 4 times the measured value."}, "notes": ["The crystal is taken as perfectly ordered, and any mixing of its elements on one kind of site, as in a solid solution, would usually lower the conductivity, and greatly if their masses differ widely.", "An element's sites are numbered in the order in which the structure lists them.", "The supercells' electrons are smeared by 0.2 eV, which weakens any anomaly that comes from the Fermi surface.", "Wavevectors q are in the reciprocal axes of the conventional cell.", "The vibrations are calculated without spin–orbit coupling, which can shift them with such heavy atoms.", "The remaining notes are on the crystal's structure and ground state.", "r²SCAN can make the volume of a compound of divalent Eu 5% too small.", "r²SCAN puts europium's filled 4f states too high, so the real gap may be much wider than r²SCAN's.", "r²SCAN can choose the wrong magnetic order, or give one to a crystal that really has none."], "caution": "Some of these results are doubtful; see the notes after them.", "values": {"conductivity_W_per_m_K": null}, "structure": {"cell": {"a": 11.653, "b": 4.082, "c": 14.579}, "sites": [["Eu", "4c", 0.2319, 0.25, 0.1533], ["Bi", "4c", 0.3878, 0.25, 0.405], ["Bi", "4c", 0.4356, 0.25, 0.8916], ["S", "4c", 0.1755, 0.25, 0.514], ["S", "4c", 0.2409, 0.25, 0.8005], ["S", "4c", 0.4448, 0.25, 0.59], ["S", "4c", 0.4847, 0.25, 0.2118]], "relaxed_in": "r²SCAN", "starting_structure": "a calculated one from the Materials Project"}, "ground_state": {"method": "r²SCAN", "program": "dft", "energy_above_hull_meV_per_atom": 20, "magnetic_order": "ferromagnetic", "kind_of_order_is_decided_in_this_method": false}, "notes_on_the_results": {"notes": ["The conductivity isn't settled, since in displacements as large as thermal motion's at 600 K the cubic forces are 30.8% of the harmonic ones, and we trust force constants of the lattice at rest only up to 30%. The fitted force constants give no imaginary phonon.", "Its phonons' widths are on average 19.0% of their frequencies, counting none as over 100%, where we trust this perturbation theory only up to 8%. The solution itself came to 0.48 W/(m K), as a mean over directions. That and the figures below may be far off, and count as no values. In our tests, crystals that were too anharmonic mostly came out at 0.4 to 0.9 times their measured conductivities, but CuI at 4 times. The force constants were fitted to the forces in 50 randomly displaced supercells, without the long-range forces of Born charges, which need a gap.", "By direction, the solution came to 0.52 W/(m K) along a, 0.54 along b and 0.39 along c.", "The forces are those of the ferromagnetic state that was calculated, at 0 K. Heat that the spins carry is left out, and so is their scattering of phonons. That scattering would lower the lattice's part, above all where the spins are disordered. In r²SCAN the crystal has no gap, or one of under 0.1 eV. Heat that electrons carry, which is most of a good metal's, is left out, and so is their scattering of phonons. In our test, InAs, InSb and black phosphorus, whose calculated gaps are under 0.1 eV, came within 13% of their measured conductivities. Cu, TiC and θ-TaN came within 15% of the lattice's part in published calculations that have that scattering, but W was 4 times as high. Al was about 2 to 3.5 times as high as published even without it. TiN, HfN, TaC and NbC, which were checked for their high values, were 4 to 9 times as high as published lattice parts.", "The heat capacity is 1.65 MJ/(m³ K). In displacements as large as classical thermal motion's, the cubic forces are 31% of the harmonic ones. The strongest bonds set that figure, which says little of a loosely held atom. Over all the modes, most of which carry little heat, the phonons' widths are on average 19.0% of their frequencies. Four-phonon collisions make 27% of the scattering of those that carry the heat.", "Half of the heat is carried by phonons below 28 cm⁻¹, and nine tenths below 107, in a spectrum that reaches 291. Half is carried by free paths of over 4.2 nm, in modes that hold 0.54% of the heat capacity. Half is carried by phonons that are faster than 1.7 km/s, and half by those that live longer than 2.0 ps. These medians follow whichever modes still carry the heat, so more scattering can raise them.", "By frequency, in steps of 20 cm⁻¹ from zero, the shares of the heat are 30, 29, 14, 10, 5, 3, 1, 1, 1 and 1%, with 4% above 200. By branch, counted from the lowest at each wavevector, the first 6 carry 20, 25, 8, 3, 2 and 1%, and the other 78 together 41%.", "These are the 8 modes with the largest shares of the heat on this mesh of 195 wavevectors, each with its number of equivalent wavevectors, its frequency, speed and lifetime, and their joint share: branch 2 at q = (0, 1/13, 1/3), ×4, 19 cm⁻¹, 1.8 km/s, 11 ps, 4.2%; branch 2 at q = (1/5, 0, 0), ×2, 12 cm⁻¹, 2.1 km/s, 18 ps, 4.0%; branch 3 at q = (1/5, 0, 0), ×2, 22 cm⁻¹, 3.7 km/s, 5.8 ps, 3.9%; branch 1 at q = (0, 1/13, 0), ×2, 13 cm⁻¹, 2.1 km/s, 14 ps, 3.4%; branch 1 at q = (1/5, 0, 1/3), ×4, 19 cm⁻¹, 1.9 km/s, 7.3 ps, 2.9%; branch 2 at q = (1/5, 1/13, 1/3), ×8, 22 cm⁻¹, 1.8 km/s, 4.8 ps, 2.9%; branch 2 at q = (0, 1/13, 0), ×2, 14 cm⁻¹, 2.2 km/s, 10 ps, 2.8%; branch 2 at q = (1/5, 1/13, 0), ×4, 17 cm⁻¹, 1.8 km/s, 8.1 ps, 2.6%. The modes nearest Γ also stand for the longer waves that the mesh misses, so their shares, and those of the lowest frequencies, depend on the mesh. The four-phonon rates are sampled at random, so the lifetime and share of a mode that is scattered mostly that way can be far off.", "It would be 18% higher without four-phonon scattering, the same with one isotope of each element, and the same by relaxation times, which treat every collision as resisting the flow. Tunnelling between modes gives 62% of it, or 0.30 W/(m K), which is left out of the shares of the heat above. Our own correction for the longest sound waves, which phono3py's mesh samples poorly, gives 6% of the conductivity. In grains of 100 nm, whose walls scatter every phonon, it is 0.47 W/(m K), or 98% as much. That includes 0.30 W/(m K) of tunnelling, which was calculated again with the walls' scattering added to the modes' widths. Of the heat in those grains, tunnelling aside, half is carried below 32 cm⁻¹ and nine tenths below 116, and the lowest three branches carry 49%. With tunnelling, the conductivity within such a grain is 0.50 W/(m K) along a, 0.53 along b and 0.38 along c. Tunnelling isn't calculated again for the mean values without four-phonon scattering and with one isotope of each element, but is held at 0.30 W/(m K).", "By the fitted force constants, the lowest optical mode at Γ is 28 cm⁻¹, moving the atoms mostly along a, with 50% of its kinetic energy on Bi (26% on Bi1 and 24% on Bi2), 39% on Eu and 12% on S; and the lowest mode of the waves that double the cell, at q = (0, 0, 1/2), is 18 cm⁻¹, moving the atoms mostly along a, with 58% of its kinetic energy on Bi (30% on Bi1 and 28% on Bi2), 27% on Eu and 15% on S. Under 40 cm⁻¹ the fit can be off by tens of cm⁻¹, and can hide a weak instability. A mode can be low because its atoms are heavy, so these shares needn't show which atom is held most loosely.", "At 600 K its phonons are strongly damped. Heat then also shifts their frequencies, which is left out, and can change the value by a third or more.", "A separate calculation of its harmonic spectrum, by frozen waves, found no imaginary mode at its own wavevectors.", "The remaining notes are on the crystal's structure and ground state.", "Learned potentials relaxed some other structures of this formula and put them higher, and DFT didn't calculate them, so one may still be lower.", "The magnetic order is undecided, since the lowest states are too close to rank with confidence."]}, "run_times": {"this_property": ["Drawing of randomly displaced supercells: 2 s on 4 vCPUs (Intel Xeon).", "r²SCAN single point, 54 runs (spin-polarised): from 72 s (84 atoms, 2×2×2 k-mesh) to 10 min (140 atoms, 12 k-points) on 16 vCPUs, summing to 2.8 h.", "phono3py and FourPhonon, phonon Boltzmann transport with three-phonon scattering and randomly sampled four-phonon processes, after a fit of force constants to given forces (28 atoms, 195 three-phonon q-points): 6.2 min on 16 vCPUs (AMD EPYC).", "Together these used 47 vCPU-hours."]}}